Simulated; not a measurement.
{"series": "Hf0.5Zr0.5O2 with 4 Ti on cation sites, in a cell of 32 formula units, as a (111) film", "what_changes": "the strain", "about": "These values are gathered from the members' own records, and the series may have further members that aren't given here. A pair of members is compared in the methods that have both. The methods disagree on it if two put it in opposite orders, each by more than any stated margin, and it's otherwise too close to tell if one is within that margin. Signs are counted likewise. A percentage is null where the mean size is within the margin. Agreement between methods doesn't show that they're right.", "quantities": [{"quantity": "the monoclinic (P2₁/c) phase's energy over that of the polar phase in the film's named orientation, in meV per formula unit"}, {"quantity": "the tetragonal (P4₂/nmc) phase's energy over that of the polar phase in the film's named orientation, in meV per formula unit"}, {"quantity": "the best-oriented polar phase's energy over that of the polar phase in the film's named orientation, in meV per formula unit"}, {"quantity": "the polar phase's gap, in eV", "methods_and_checks": ["DFT, from structures that the learned potential PET-MAD proposed. Each semilocal functional has its own relaxations, and any other method is a single point on those of r²SCAN+rVV10. A film is a bulk cell, strained from its own composition's stress-free polar phase. The gap counts a defect's level. The nearest checks against measurements follow. The HSE06 gap, against a film of Hf0.5Zr0.5O2: 6% too high on 1 value (mark 10%). This met our marks."], "agreement": {"margin": 0.03, "all methods": {"on_each_pair's_order": {"agree": 1, "disagree": 2}}}}, {"quantity": "the barrier to uniform reversal by the tetragonal structure, in meV per formula unit"}, {"quantity": "the barrier to uniform reversal across the cation planes, in meV per formula unit"}, {"quantity": "the barrier on the lowest free path found, in meV per formula unit"}, {"quantity": "the polarisation that reverses by the tetragonal structure, in μC/cm²", "methods_and_checks": ["DFT, from structures that the learned potential PET-MAD proposed. Each semilocal functional has its own relaxations, and any other method is a single point on those of r²SCAN+rVV10. A film is a bulk cell, strained from its own composition's stress-free polar phase. The nearest checks against measurements follow, for r²SCAN+rVV10. The polarisation by the tetragonal route, against spontaneous ones inferred from Y-doped HfO2 films: 12% off on 3 values (mark 20%). This met our marks. That polarisation, against √3 times the remanent one of (111) HfO2 films with Ce, Y or Zr: 2.1 times as large on 5 values (mark 20%); the changes are 46% off; 2 of 2 go the right way. This missed our marks. A remanent value counts only the part of a film that is polar and switches."], "agreement": {"margin": 0.3, "all methods": {"on_each_pair's_order": {"agree": 3, "disagree": 0}}}}, {"quantity": "the polarisation that reverses across the cation planes, in μC/cm²", "methods_and_checks": ["DFT, from structures that the learned potential PET-MAD proposed. Each semilocal functional has its own relaxations, and any other method is a single point on those of r²SCAN+rVV10. A film is a bulk cell, strained from its own composition's stress-free polar phase. The nearest checks against measurements follow, for r²SCAN+rVV10. The polarisation by the tetragonal route, against spontaneous ones inferred from Y-doped HfO2 films: 12% off on 3 values (mark 20%). This met our marks. That polarisation, against √3 times the remanent one of (111) HfO2 films with Ce, Y or Zr: 2.1 times as large on 5 values (mark 20%); the changes are 46% off; 2 of 2 go the right way. This missed our marks. A remanent value counts only the part of a film that is polar and switches."], "agreement": {"margin": 0.3, "all methods": {"on_each_pair's_order": {"agree": 3, "disagree": 0}}}}]}